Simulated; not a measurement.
{"formula": "CaCuAs", "space_group": "P6_3/mmc", "property": "phonon spectrum", "method": {"name": "harmonic phonons by finite displacements in r²SCAN", "program": "The DFT code for the forces and phonopy 4.13 for the interpolation, with our own scripts for the force constants and sums", "known_error": "In our tests of r²SCAN on insulators without moments, the highest optical frequency at Γ, without any longitudinal shift, was typically 1.3% from the measured one (91 crystals) and the entropy at 298 K 1.2% (62), with nine in ten within about 6 and 4%, but one soft polar mode was 30% too low."}, "notes": ["The force constants are from frozen waves at 4 distinct wavevectors, on a superlattice that is at least 8 Å across.", "On a superlattice under 10 Å across the displacements may be off by 5% or more, since it has few of the long waves on which they rest.", "The sums over the modes are given whether or not the crystal survives to each temperature, and leave out anharmonicity and thermal expansion.", "An instability between the calculated wavevectors could be missed, as could a weak one to a uniform strain.", "The Debye temperature is that of a Debye spectrum with the same mean frequency, and can lie far from the usual one, which rests on the sound waves.", "The dispersion's lines are in the reciprocal axes of the conventional cell, and run from Γ up to the wave that doubles the primitive cell. A point with * is interpolated, which is least sure for the lowest branches, and can make a real mode imaginary. On a superlattice under 10 Å across, a low mode with * can be off by half or more, as one was in our test of HfVGe. Without the LO–TO splitting, its longitudinal modes may be too low at ζ = 0, and any interpolated point is less sure."], "caution": "Some of these results are doubtful; see the notes after them.", "structure": {"cell": {"a": 4.158, "c": 7.945}, "sites": [["Ca", "2a", 0, 0, 0], ["Cu", "2c", "1/3", "2/3", 0.25], ["As", "2d", "1/3", "2/3", 0.75]], "relaxed_in": "r²SCAN", "starting_structure": "a calculated one from the Materials Project"}, "values": {"has_imaginary_modes": false, "highest_frequency_cm-1": 251, "optical_frequencies_at_gamma_cm-1": [82, 82, 99, 106, 134, 146, 146, 164, 164, 176, 223, 223, 226, 226, 249], "frequencies_at_zone_boundary_cm-1": {"A": [55, 55, 55, 55, 79, 79, 120, 120, 157, 157, 157, 157, 225, 225, 225, 225, 238, 238], "M": [80, 95, 95, 101, 111, 112, 143, 150, 152, 158, 167, 169, 182, 212, 218, 230, 233, 241], "L": [94, 94, 95, 95, 106, 106, 148, 148, 154, 154, 167, 167, 198, 198, 224, 224, 236, 236]}, "dispersion_cm-1": {"(ζ, 0, 0)": {"ζ = 0": [0, 0, 0, 82, 82, 99, 106, 134, 146, 146, 164, 164, 176, 223, 223, 226, 226, 249], "ζ = 1/8*": [35, 36, 66, 84, 95, 100, 102, 131, 147, 154, 161, 165, 174, 223, 224, 228, 229, 242], "ζ = 1/4*": [65, 66, 89, 91, 104, 120, 124, 125, 149, 153, 167, 169, 171, 211, 227, 230, 233, 234], "ζ = 3/8*": [83, 87, 89, 93, 108, 118, 143, 146, 151, 154, 162, 178, 185, 192, 228, 229, 233, 239], "ζ = 1/2": [80, 95, 95, 101, 111, 112, 143, 150, 152, 158, 167, 169, 182, 212, 218, 230, 233, 241]}, "(ζ, ζ, 0)": {"ζ = 0": [0, 0, 0, 82, 82, 99, 106, 134, 146, 146, 164, 164, 176, 223, 223, 226, 226, 249], "ζ = 1/6*": [74, 78, 91, 95, 101, 123, 126, 134, 153, 154, 167, 169, 173, 206, 220, 228, 238, 238], "ζ = 1/4*": [87, 94, 102, 104, 108, 115, 142, 152, 158, 158, 163, 176, 183, 196, 210, 222, 241, 246], "ζ = 1/3*": [90, 90, 110, 110, 114, 116, 151, 151, 155, 156, 172, 172, 191, 191, 214, 214, 240, 250], "ζ = 1/2": [80, 95, 95, 101, 111, 112, 143, 150, 152, 158, 167, 169, 182, 212, 218, 230, 233, 241]}, "(0, 0, ζ)": {"ζ = 0": [0, 0, 0, 82, 82, 99, 106, 134, 146, 146, 164, 164, 176, 223, 223, 226, 226, 249], "ζ = 1/8*": [15, 15, 25, 80, 80, 102, 104, 133, 147, 147, 164, 164, 183, 223, 223, 226, 226, 250], "ζ = 1/4*": [29, 29, 47, 74, 74, 99, 108, 129, 150, 150, 162, 162, 200, 224, 224, 225, 225, 251], "ζ = 3/8*": [42, 42, 65, 66, 66, 90, 114, 125, 153, 153, 160, 160, 221, 224, 224, 225, 225, 248], "ζ = 1/2": [55, 55, 55, 55, 79, 79, 120, 120, 157, 157, 157, 157, 225, 225, 225, 225, 238, 238]}}, "density_of_states": {"bin_width_cm-1": 20, "percent_of_modes": [0, 0, 1, 4, 15, 14, 4, 18, 12, 7, 6, 16, 4]}, "mean_frequency_cm-1": 155, "mean_frequency_by_element_cm-1": {"Ca": 167, "Cu": 143, "As": 156}, "debye_temperature_of_the_mean_frequency_K": 298, "widest_gap_cm-1": 0, "zero_point_energy_meV_per_atom": 28.9, "vibrational_free_energy_meV_per_atom": {"50 K": 28, "100 K": 25, "200 K": 5, "298 K": -26, "600 K": -163, "1000 K": -405}, "vibrational_entropy_J_per_K_mol_atoms": {"50 K": 3.1, "100 K": 11.5, "200 K": 25.3, "298 K": 34.5, "600 K": 51.5, "1000 K": 64.1}, "isochoric_heat_capacity_J_per_K_mol_atoms": {"50 K": 7.4, "100 K": 16.6, "200 K": 22.3, "298 K": 23.7, "600 K": 24.6, "1000 K": 24.8}, "isochoric_specific_heat_at_298_K_J_per_g_K": 0.398, "mean_on_site_force_constant_N_per_m": {"Ca": 69, "Cu": 88, "As": 125}, "rms_displacement_along_one_axis_at_298_K_Å": {"Ca": 0.093, "Cu": 0.096, "As": 0.086}, "rms_displacement_along_one_axis_at_0_K_Å": {"Ca": 0.052, "Cu": 0.047, "As": 0.042}, "rms_displacement_by_axis_at_298_K_Å": {"Ca": {"c": 0.09, "perpendicular to c": 0.095}, "Cu": {"c": 0.111, "perpendicular to c": 0.088}, "As": {"c": 0.104, "perpendicular to c": 0.076}}}, "ground_state": {"method": "r²SCAN", "program": "dft", "energy_above_hull_meV_per_atom": 0, "magnetic_order": "none"}, "notes_on_the_results": {"notes": ["With so small a gap the electrons are smeared by 0.15 eV, as a metal's are, which can put some of them across it.", "The band gap in r²SCAN is too small for Born charges, so the LO–TO splitting is left out near Γ, and the top of each band of modes may be too low. So may the highest frequency, and any gap between the bands may be too wide or not be real.", "The zone's boundary is listed only where a wave doubles the cell. The softest mode there has 44% of its kinetic energy on As, 40% on Cu and 16% on Ca, and moves the atoms mostly perpendicular to c.", "The spectrum has no gap wider than 6 cm⁻¹.", "The remaining notes are on the crystal's structure and ground state.", "In r²SCAN, a gap as narrow as this crystal's is often half the real one, or less."]}, "run_times": {"this_property": ["r²SCAN single point (6 atoms, 1,152 k-points): 10 s on 4 vCPUs (AMD EPYC).", "r²SCAN single point, 15 runs: from 24 s (6 atoms, 1,152 k-points) to 67 s (12 atoms, 576 k-points) on 16 vCPUs (AMD EPYC), summing to 11 min.", "phonopy, phonon spectrum and thermal properties from given force constants (6 atoms): 1 s on 4 vCPUs (Intel Xeon).", "phonopy, phonon density of states from given force constants (6 atoms): 1 s on 4 vCPUs (Intel Xeon).", "phonopy, phonon dispersion from given force constants (6 atoms): 1 s on 4 vCPUs (Intel Xeon).", "Together these used 2.9 vCPU-hours."]}}